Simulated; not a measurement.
{"formula": "BaPd(IO3)4", "space_group": "P1", "property": "the band gap as a Kohn–Sham gap plus an explicit derivative discontinuity", "method": {"name": "the GLLB-SC potential, starting from the crystal as relaxed in r²SCAN", "program": "GPAW 26.7.0", "run_in": "GLLB-SC", "in_general": "Kuisma and colleagues' potential (2010) models exact exchange, and jumps when an electron is added. It runs self-consistently on the ground state's structure, in any antiferromagnetic order, without spin–orbit coupling. Against measured gaps (Tran and Blaha's list, 2017), at measured cells, ours err by 0.35 eV without bias for 29 common s–p semiconductors. They average 0.8 eV too high for 19 wide-gap insulators, and 0.9 too low for four copper(I) compounds. GPAW gives the levels and the discontinuity, and our own scripts find the band edges. Any check in JDFTx uses pseudopotentials from an atomic solver of our own, since it can't read GPAW's files."}, "values": {"band_gap_in_GLLB-SC_in_eV": 3.55, "excess_of_the_least_direct_gap_over_the_band_gap_in_GLLB-SC_in_eV": 0.05}, "structure": {"cell": {"a": 5.835, "b": 7.374, "c": 8.109, "alpha": 105.35, "beta": 94.36, "gamma": 112.66}, "sites": [["Ba", "1a", 0.0008, 0.0003, 0.0003], ["Pd", "1a", 0.2191, 0.9977, 0.4747], ["I", "1a", 0.3011, 0.6928, 0.6898], ["I", "1a", 0.3075, 0.6432, 0.1739], ["I", "1a", 0.6111, 0.3441, 0.848], ["I", "1a", 0.6823, 0.308, 0.3425], ["O", "1a", 0.0326, 0.3955, 0.0943], ["O", "1a", 0.0801, 0.7809, 0.5928], ["O", "1a", 0.111, 0.7894, 0.2356], ["O", "1a", 0.1692, 0.697, 0.8862], ["O", "1a", 0.2919, 0.2109, 0.7066], ["O", "1a", 0.3401, 0.2131, 0.3528], ["O", "1a", 0.424, 0.6436, 0.3865], ["O", "1a", 0.483, 0.3109, 0.0417], ["O", "1a", 0.5765, 0.9396, 0.774], ["O", "1a", 0.6306, 0.6018, 0.8781], ["O", "1a", 0.688, 0.0639, 0.2283], ["O", "1a", 0.8121, 0.3393, 0.5637]], "relaxed_in": "r²SCAN", "starting_structure": "a measured one from the Crystallography Open Database"}, "notes_on_the_results": {"notes": ["Band gap in GLLB-SC, by GPAW, on the structure that r²SCAN gave: 3.55 eV, indirect, from the zone-boundary point k = (0, 0, 0.5) to the zone-boundary point k = (0.5, 0, −0.5). The least direct gap is 3.61 eV, at the zone-boundary point k = (0.5, 0, −0.5). Here k is in the reciprocal axes of the conventional cell.", "The Kohn–Sham levels lie 2.60 eV apart, and the derivative discontinuity raises the empty ones by 0.96 eV.", "Band gap in r²SCAN itself, by our DFT code in the ground state: 2.35 eV, indirect, from the zone-boundary point k = (0, 0, 0.5) to the zone-boundary point k = (0.5, 0, −0.5)."]}, "run_times": {"this_calculation": ["GPAW, GLLB-SC ground state and band-edge search (18 atoms, 36 k-points): 12 min on 16 vCPUs (AMD EPYC)."]}}